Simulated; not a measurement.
{"formula": "Sr3Ir4Sn13", "space_group": "Pm-3n", "property": "Mössbauer parameters", "of": {"nucleus": "193Ir"}, "method": {"name": "r²SCAN", "program": "dft", "known_error": "These runs use's own PAW data, which differ from the ground state's."}, "notes": ["Spin–orbit coupling is left out, which can move the gradients at and beside Ir and Sn. In our tests it moved some heavy elements' by next to nothing, and Bi's in Bi₂Se₃ by over half."], "values": {"sites": {"Ir": {"isomer_shift_mm_per_s": -0.66, "quadrupole_splitting_mm_per_s": 0.92, "Vzz_1e21_V_per_m2": 5.99, "asymmetry": 0, "Vzz_axis": "along ⟨111⟩"}}}, "structure": {"cell": {"a": 9.872}, "sites": [["Sr", "6c", 0.25, 0, 0.5], ["Ir", "8e", 0.25, 0.25, 0.25], ["Sn", "2a", 0, 0, 0], ["Sn", "24k", 0, 0.1524, 0.2989]], "relaxed_in": "r²SCAN", "starting_structure": "a calculated one from the Materials Project"}, "ground_state": {"method": "r²SCAN", "program": "dft", "energy_above_hull_meV_per_atom": 0, "magnetic_order": "none"}, "notes_on_the_results": {"notes": ["The parameters are for atoms at rest. Velocities are for the γ ray of 73 keV. The splitting has the sign of eQVzz, for the ground level's tabulated quadrupole moment Q of +751 mb (Stone, IAEA, INDC(NDS)-0833, 2021).", "By Löwdin's projections in the DFT code, Ir's d orbitals hold 8.20 electrons, and dxy + dx²−y² − (dxz + dyz)/2 − dz² is +0.13, with z along the axis of Vzz. These counts move charge from anions to cations, so they compare only between sites with like neighbours, and to about 0.03 electron. A positive imbalance makes Vzz more positive, but uneven p orbitals, which aren't counted, often outweigh it.", "The isomer shift is against Ir metal, from the density at the nucleus by a straight line that is fitted to the measured shifts of 7 sites. So few sites make the known error itself unsure, and five of them are complex ions, which we calculated in salts of our own choice."]}, "run_times": {"this_property": ["r²SCAN single point with electric field gradients (40 atoms, 108 k-points): 4.0 min on 4 vCPUs (Intel Xeon).", "r²SCAN single point with electric field gradients on a coarser k-mesh as a check (40 atoms, 54 k-points): 48 s on 4 vCPUs (Intel Xeon).", "r²SCAN single point (40 atoms, 5×5×5 k-mesh): 35 s on 16 vCPUs (AMD EPYC).", "Together these used 29 vCPU-minutes."]}}